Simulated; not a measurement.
{"formula": "HgIn4As4Se", "space_group": "R3m", "property": "point defect", "of": {"defect": "Sn on In's site", "site": ["In", "3a", 0, 0, 0.3978]}, "method": {"name": "r²SCAN+rVV10 supercell at one k-point, searched from several starting structures in PBEsol, corrected for its size, and set against HSE06's band edges", "program": "VASP 6.6.1, with our DFT code for the band edges and the permittivity, and pydefect 0.10.1 for the correction", "known_error": "Twenty donors' levels were 0.15 eV from measured ones on average, but the seven deeper than 0.1 eV were 0.4 off and the worst 1.4; formation energies were 0.5 eV off for Schottky and Frenkel pairs, nearly all in halides, and a like calculation of neutral oxygen vacancies was 0.8 eV off; those tests had no host whose gap r²SCAN closes."}, "caution": "Some of these results are doubtful; see the notes after them.", "structure": {"cell": {"a": 4.304, "c": 52.931}, "sites": [["Hg", "3a", 0, 0, 0], ["In", "3a", 0, 0, 0.1972], ["In", "3a", 0, 0, 0.3978], ["In", "3a", 0, 0, 0.5965], ["In", "3a", 0, 0, 0.7975], ["As", "3a", 0, 0, 0.0483], ["As", "3a", 0, 0, 0.2471], ["As", "3a", 0, 0, 0.4477], ["As", "3a", 0, 0, 0.8474], ["Se", "3a", 0, 0, 0.6458]], "relaxed_in": "r²SCAN+rVV10", "starting_structure": "a calculated one, made by putting other elements into a structure from the Materials Project or the Crystallography Open Database and relaxing it with the learned potential PET-OMat"}, "values": {"host_band_gap_eV": 0.3, "stable_charges": [1, 0], "transition_levels": [{"charges": "+1/0", "above_valence_band_eV": 0.3, "below_conduction_band_eV": 0.0, "kind": "shallow donor"}], "formation_energy_with_fermi_level_at_valence_band_top_eV": {"+1": -0.49, "0": -0.19}, "formation_energy_with_fermi_level_in_mid_gap_eV": -0.34, "growth_for_these_energies": {"favours_the_defect": "most", "chemical_potentials_from_elements_at_0_K_eV": {"Sn": -0.3, "In": -0.72}, "in_equilibrium_with": ["the phases into which the crystal would decompose, in its place", "elemental As", "elemental Hg", "solid InAs from the Materials Project", "solid HgIn₃AsSe₄ (structure by analogy)", "solid SnSe from the Materials Project"]}}, "ground_state": {"method": "r²SCAN+rVV10", "program": "our DFT code", "energy_above_hull_meV_per_atom": 10, "magnetic_order": "none"}, "notes_on_the_results": {"notes": ["Its formation energy is below zero at every Fermi level, so either the crystal takes up this defect in bulk, or a competing phase that would limit it isn't listed.", "Charges from +1 to −1 were calculated, in a supercell of 70 atoms whose images lie 11.4 Å apart. There, at one mean-value k-point, away from Γ, VASP relaxed 13 defect structures with PBEsol, and then, with r²SCAN+rVV10, the best at each charge that the defect held. A relaxation stops, often at its first step in the second functional, once it is predicted to gain under 4 meV more in the first or 8 meV in the second, and that gain is counted. One that runs out of steps may have up to 50 meV left. The size correction (after Kumagai and Oba) uses a static permittivity of 14.5 to 15.3 by axis, from our DFT code's perturbation theory with r²SCAN. That functional gives this crystal next to no gap, so the permittivity is a rough one, from a coarse k-mesh that avoids the points of high symmetry. Of three sites it is on the one that is lowest at a charge of +1, by 0.12 and 0.30 eV in PBEsol. Its other charges were started only there, and on another site its levels may differ. Of the four sites that In has, only three were calculated.", "Aligned by the mean electrostatic potential, HSE06's valence-band top lies 0.15 eV below r²SCAN+rVV10's, and its conduction-band bottom 0.14 eV above r²SCAN+rVV10's, whose gap is 0.01 eV with the supercell's settings. Since its bands meet or nearly do, r²SCAN+rVV10's edges needn't be the same states as HSE06's, so whatever rests on them is rough. Spin–orbit coupling is left out, and may narrow that gap by up to a few tenths of an eV. Unless it is said below, a deep level stays put while those edges move, so its depth changes by that edge's shift.", "The level (+1/0) is shallow: no deeper state of its electron was found by a search that began in PBEsol, and a hydrogen-like model with a calculated band mass of 0.049 free-electron masses binds it by under 0.01 eV.", "At a charge of +1, it has 4 As at 2.61 to 2.64 Å, where In had 4 As at 2.63 Å.", "These energies put the crystal 10 meV per atom above its competing phases of other formulas, which is within the functional's error, so it is taken as level with them, which narrows the chemical potentials' range or fixes them.", "At a charge of −1 the extra electrons spread widely from each of the search's usual starting structures that settled in PBEsol, whose conduction band lies too low. So four distorted starting structures were relaxed again at a k-point where that band lies 0.34 eV higher. The lowest structure that kept those electrons localised was relaxed in r²SCAN+rVV10 at the usual k-point, and kept them there too.", "With the Fermi level at the valence-band top, the formation energy is 2.57 eV at a charge of −1. By these runs that charge is never stable, and in a larger cell the defect may not keep it.", "With so narrow a gap in r²SCAN the bands are far from parabolic, so the band mass is rough, and so is a shallow level's depth. Only the nearest neighbours are listed, so longer bonds may be left out.", "The remaining notes are on the crystal's structure and ground state.", "The ground state's bands, in r²SCAN+rVV10, touch or overlap only slightly, and that functional can close a real gap."]}, "run_times": {"this_property": ["Our DFT code, r²SCAN single point, 2 runs (10 atoms): 14 s (49 k-points) and 35 s (361 k-points) on 4 vCPUs (AMD EPYC).", "Our DFT code, r²SCAN single point with band energies, 2 runs (10 atoms, 196 k-points): 16 s (bands at 88 k-points) and 42 s (bands at 280 k-points) on 16 vCPUs (AMD EPYC).", "Our DFT code, r²SCAN single point with band energies (10 atoms, 196 k-points, bands at 3 k-points): 23 s on 4 vCPUs (AMD EPYC).", "Our DFT code, HSE06 single point (10 atoms, 64 k-points): 71 s on 16 vCPUs (AMD EPYC).", "Our DFT code, HSE06 single point with band energies, 2 runs (10 atoms, 64 k-points, bands at 3 k-points): 86 s to 1.9 min each on 16 vCPUs (AMD EPYC).", "Our DFT code, r²SCAN single point with band energies (10 atoms, 100 k-points, bands at 4 k-points): 10 s on 4 vCPUs (AMD EPYC).", "Our DFT code, r²SCAN DFPT permittivity and Born charges with their ground state (10 atoms, 25 k-points): 10 min on 4 vCPUs (Intel Xeon Platinum 8488C).", "Our DFT code, r²SCAN DFPT Γ-point phonons with their ground state (10 atoms, 25 k-points): 34 min on 4 vCPUs (AMD EPYC).", "pydefect, finite-size charge corrections, 13 runs: 2 to 3 s each on 4 vCPUs (AMD EPYC), summing to 35 s.", "Its runs, timed or not, include those on the perfect crystal, and any on an element, but not those behind its hull of competing phases."]}}